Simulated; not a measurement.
{"formula": "AgMg2GaS4", "space_group": "I-42m", "property": "electric field gradients and quadrupole couplings", "method": {"name": "r²SCAN", "program": "dft", "known_error": "In our tests on 74 crystals, 83 quadrupole couplings of various elements lay typically 10% from the measured ones, and within 25% four times in five, though small ones can be far off."}, "notes": ["The gradients are for atoms at rest. Vzz is the tensor's principal value of largest size. A coupling is the size of eQVzz/h, for the isotope's tabulated quadrupole moment Q (Stone, IAEA, INDC(NDS)-0833, 2021).", "The remaining notes are on the crystal's structure and ground state.", "r²SCAN puts Cu's and Ag's filled d levels too high, so such a compound's gap is typically 0.6 to 1.1 eV too narrow, and can close."], "values": {"sites": {"Ag": {"Vzz_1e21_V_per_m2": 4.81, "asymmetry": 0.0}, "Mg": {"Vzz_1e21_V_per_m2": 0.29, "asymmetry": 0.0, "isotope": "25Mg", "quadrupole_coupling_size_MHz": 1.38, "highest_NQR_line_MHz": 0.415}, "Ga": {"Vzz_1e21_V_per_m2": -0.69, "asymmetry": 0.0, "Vzz_axis": "along c", "isotope": "69Ga", "quadrupole_coupling_size_MHz": 2.87, "highest_NQR_line_MHz": 1.44}, "S": {"Vzz_1e21_V_per_m2": 7.56, "asymmetry": 0.08, "isotope": "33S", "quadrupole_coupling_size_MHz": 12.7, "highest_NQR_line_MHz": 6.35}}}, "structure": {"cell": {"a": 5.737, "c": 10.746}, "sites": [["Ag", "2a", 0, 0, 0], ["Mg", "4d", 0, 0.5, 0.25], ["Ga", "2b", 0, 0, 0.5], ["S", "8i", 0.2286, 0.2286, 0.3763]], "relaxed_in": "r²SCAN", "starting_structure": "a calculated one from the Alexandria database"}, "ground_state": {"method": "r²SCAN", "program": "dft", "energy_above_hull_meV_per_atom": 12, "magnetic_order": "none"}, "notes_on_the_results": {"notes": ["By Löwdin's projections, Ga's p orbital along the axis of Vzz holds 0.59 electrons, and the two across it 0.56 each on average. These counts move charge from anions to cations, so they compare only between sites with like neighbours, and to about 0.03 electron. So small an imbalance says little about the gradient."]}, "run_times": {"this_property": ["r²SCAN single point with electric field gradients (8 atoms, 245 k-points): 6 s on 4 vCPUs (AMD EPYC).", "r²SCAN single point (8 atoms, 245 k-points): 25 s on 4 vCPUs (Intel Xeon).", "Together these used 2.1 vCPU-minutes."]}}